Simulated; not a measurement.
{"formula": "Ca2Rh5Si4", "space_group": "Fmmm", "property": "plasma frequency and Fermi velocity", "method": {"name": "r²SCAN", "program": "The DFT code and BoltzTraP2 26.3.1", "known_error": "In our tests on 28 metals, its plasma frequencies missed the measured ones by 13% in the median and were mostly too high, most of all in the magnets Fe and FeSn, at 1.7 and 2.6 times the measured."}, "notes": ["BoltzTraP2 interpolated the bands from 9928 irreducible k-points. The sums over the Fermi surface are at 300 K, without spin–orbit coupling. The plasma frequency is Drude's, unscreened. All electrons are taken to have one mean free path λ, which isn't calculated. Correlations that make electrons heavier are left out."], "structure": {"cell": {"a": 5.647, "b": 9.778, "c": 13.563}, "sites": [["Ca", "8i", 0, 0, 0.3716], ["Rh", "4a", 0, 0, 0], ["Rh", "8e", 0.25, 0.25, 0], ["Rh", "8f", 0.25, 0.25, 0.25], ["Si", "16m", 0, 0.1574, 0.1301]], "relaxed_in": "r²SCAN", "starting_structure": "a calculated one from the Alexandria database"}, "values": {"plasma_frequency_eV": 4.2, "rms_fermi_velocity_1e5_m_per_s": 5.04, "resistivity_times_mean_free_path_1e-16_ohm_m2": 15.5, "lowest_plasma_frequency_eV": 2.39, "highest_plasma_frequency_eV": 6.15, "resistivity_times_mean_free_path_along_best_axis_1e-16_ohm_m2": 8.09, "resistivity_times_mean_free_path_along_worst_axis_1e-16_ohm_m2": 36.1}, "ground_state": {"method": "r²SCAN", "program": "dft", "energy_above_hull_meV_per_atom": 80, "magnetic_order": "none"}, "notes_on_the_results": {"notes": ["The plasma frequency is 6.15 eV along c, 3.05 along a and 2.39 along b, with a root mean square of 4.20. On their own k-mesh, these sums have 0.45 states per eV and atom at the Fermi level.", "The resistivity times λ is 8.09 × 10⁻¹⁶ Ω m² along c, 23.7 along a and 36.1 along b, with a harmonic mean of 15.5."]}, "run_times": {"this_property": ["r²SCAN single point with band energies, 20 runs (11 atoms, 245 k-points): from 10 s (bands at 79 k-points) to 49 s (bands at 1,241 k-points) on 16 vCPUs, summing to 8.3 min.", "BoltzTraP2, band interpolation and Boltzmann transport, 4 runs (11 atoms, 6 bands): from 3 s (79 irreducible k-points) to 14 s (1,352 irreducible k-points) on 4 vCPUs (AMD EPYC), summing to 28 s.", "BoltzTraP2, band interpolation and Boltzmann transport, 2 runs (11 atoms, 6 bands): 45 s (3,660 irreducible k-points) and 6.0 min (9,928 irreducible k-points) on 32 vCPUs (Intel Xeon).", "Together these used 5.8 vCPU-hours."]}}